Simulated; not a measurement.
{"material": "amorphous SiO₂/largely crystalline HfO₂ with an oxide layer of Y", "family": "dipole layers between amorphous silica and largely crystalline hafnia", "design": {"dopant": "Y", "codopant": null, "share": 50}, "added_cations_1e14_per_cm2": {"Y": 7.26}, "method": "Learned potentials made this structure. NEP89 quenched the two films, and PET-MAD relaxed them, and then, with every mass set to 25 u, melted the middle of the stack at 5000 K, held it at 3200 K for 4.5 ps, cooled it to 1400 K in 9 ps and then to 100 K, and relaxed it. r²SCAN at 500 eV (PAW, Γ point, dipole correction) then relaxed it for up to 12 steps, towards 0.12 eV/Å. Atoms tagged 0 stayed where the potentials put them, and those tagged 2 moved as one body. The undoped stacks' and crystalline oxides' values were calculated beforehand in the DFT code, with the same PAW files. A threshold shift is the vacuum step of a blank, which is the same stack with a layer of HfO₂, less this stack's.", "check_against_measurements": "This method missed its check: for six elements, differences between mean shifts were 0.32 V off, where 0.25 was allowed and predicting no change gives 0.44. That supports a large change's direction, and not its size. The other quantities are unchecked. Measured with Y alone, in other stacks: −0.14 V for 0.1 nm of its oxide, and −0.22 V for 0.7 nm (Zheng et al., IEEE Transactions on Electron Devices, 2022).", "limits": "There is no silicon channel, gate metal or fixed charge, and the layer was put at the interface by hand. The potentials have no explicit long-range electrostatics. PET-MAD's energies favour large dipoles more than r²SCAN's do, so it probably exaggerates differences between layers. The slab's free faces can set its gap. The melt's height is fixed by an assumed volume for each oxide, which the added thickness mostly repeats.", "note": "This is one small glass. Its step scatters from glass to glass by 0.6 to 1.2 V, depending on the layer, so only the mean of many is a prediction. A state's shares are as the DFT code divides it among the atoms, and another division would give other shares.", "zero_of_the_shifts": "The blank only adds HfO₂ to HfO₂, which should shift nothing, yet its vacuum step lies 0.26 ± 0.05 V from that of the stack with no layer, for an unknown cause. So the zero of these shifts is unsure by about that much, and those from the blank were mostly more negative than the measured ones.", "threshold_shift_of_all_cells_V": {"mean": -0.468, "standard_error": 0.07, "cells": 128, "mean_from_the_stack_with_no_layer": -0.203}, "r2SCAN": {"vacuum_step_hafnia_less_silica_eV": -0.651, "slab_gap_eV": 3.984, "highest_filled_state_shares": {"Si": 0.0, "O": 0.95, "Hf": 0.05, "Y": 0.0}, "lowest_empty_state_shares": {"Si": 0.01, "O": 0.44, "Hf": 0.46, "Y": 0.09}, "threshold_shift_V": -0.745, "largest_force_left_eV_per_angstrom": 0.072, "dopants": {"Y": {"effective_coordination_number": 5.28, "oxygen_bond_angstrom": 2.251, "share_of_its_oxygens_on_Si": 0.59, "share_of_its_oxygens_on_Hf": 0.53}}, "Si_O_Si_bridges": 38, "oxygens_on_one_Si": 20, "O_O_bonds": 0}, "structure_from_the_learned_potentials": {"cell_angstrom": [10.5, 10.5, 29.0], "elements": "Si O O Si O O O O O O O O O O Si O O O O Si O Si O Si O O O Si O O Si O Si Si O O O O O Si O O Si Si Si Si Si O O O O O O Si Si O O O Si Si Si Si O O O O O O Si Si O O O O Hf O O Hf Hf O O Hf O O O O O Hf Hf O O Hf Hf O O Hf O O O O O Hf O O O Hf Hf Hf O O Hf O O O Hf O O O O O O O O Hf O Hf Hf Hf Hf O O O O O O O O Hf Hf Hf Hf O O O Y Y O O Y O O O Y O Y O Y O Y O O O O Y", "tags": "10011111001101001000000010101101100110010001010000011001001111001111100122122122222111111222112121112121222112121222112211221121211122121222111111111111111111111111", "positions_angstrom": [[5.684, 5.404, 9.813], [6.033, 1.217, 6.246], [3.886, 8.082, 8.562], [3.213, 5.007, 11.591], [1.801, 1.161, 12.482], [8.279, 4.46, 15.891], [10.02, 0.545, 9.882], [6.728, 4.266, 10.317], [4.447, 2.524, 7.973], [1.002, 2.716, 5.209], [3.852, 5.478, 13.012], [6.816, 1.687, 10.213], [8.086, 0.843, 7.932], [1.41, 7.704, 9.648], [3.244, 1.565, 8.502], [6.092, 9.52, 7.778], [6.923, 6.268, 16.939], [9.304, 9.105, 7.981], [6.905, 5.936, 5.974], [1.547, 9.244, 5.813], [5.449, 5.414, 8.225], [9.769, 4.477, 8.442], [0.288, 3.91, 7.342], [2.596, 6.413, 5.936], [6.692, 10.364, 12.331], [10.462, 9.365, 5.534], [7.828, 9.751, 10.121], [6.982, 0.121, 6.948], [4.599, 6.013, 15.507], [4.194, 4.961, 10.365], [2.14, 1.703, 5.824], [8.588, 2.868, 11.712], [5.114, 5.96, 13.939], [4.805, 9.402, 8.749], [7.857, 9.764, 5.88], [8.875, 3.322, 9.161], [9.984, 5.341, 13.332], [8.753, 5.523, 7.752], [1.642, 5.239, 5.338], [3.0, 1.926, 11.705], [5.622, 3.816, 6.073], [9.032, 7.354, 5.917], [8.516, 5.862, 6.188], [6.603, 0.186, 10.754], [4.952, 2.414, 6.422], [9.831, 6.947, 12.966], [9.152, 8.893, 6.345], [4.192, 6.049, 5.916], [2.104, 0.169, 5.272], [2.278, 7.878, 5.231], [9.487, 4.816, 5.326], [2.871, 1.834, 10.061], [0.511, 7.776, 13.609], [5.515, 5.344, 6.589], [2.284, 7.912, 8.313], [5.307, 9.779, 10.265], [2.138, 6.531, 7.491], [2.01, 1.713, 7.46], [8.919, 10.344, 8.98], [0.703, 6.481, 10.444], [8.51, 5.821, 16.786], [7.763, 3.038, 10.324], [3.814, 0.082, 8.34], [1.738, 9.137, 7.416], [0.181, 5.257, 9.536], [8.344, 7.459, 13.29], [6.12, 6.788, 10.441], [4.429, 1.633, 12.317], [8.778, 0.557, 14.849], [0.465, 4.179, 5.751], [3.65, 2.209, 5.474], [1.865, 5.89, 11.451], [7.333, 10.097, 23.724], [2.085, 3.086, 23.742], [9.041, 10.268, 17.658], [2.085, 10.09, 23.73], [4.528, 6.583, 23.791], [1.354, 8.5, 19.309], [5.957, 3.086, 22.25], [9.772, 3.09, 23.788], [7.332, 3.093, 23.718], [0.712, 10.091, 22.258], [9.774, 6.593, 23.782], [1.46, 4.768, 17.982], [2.383, 7.663, 17.558], [4.948, 0.951, 17.385], [6.203, 6.454, 19.982], [5.566, 1.404, 19.223], [6.015, 4.43, 16.186], [2.085, 6.593, 23.74], [4.528, 3.081, 23.786], [0.714, 3.092, 22.267], [7.129, 4.676, 19.48], [0.702, 6.635, 20.049], [10.098, 4.841, 21.972], [3.653, 2.495, 16.928], [2.121, 8.338, 21.778], [0.591, 10.135, 20.224], [5.714, 10.095, 20.094], [5.134, 2.743, 15.485], [7.369, 8.34, 21.773], [2.839, 5.814, 16.97], [10.096, 8.342, 21.966], [4.197, 4.376, 17.377], [2.124, 4.843, 21.785], [8.627, 8.341, 23.355], [3.377, 1.333, 23.363], [9.086, 1.751, 20.074], [7.717, 1.672, 14.38], [7.371, 4.848, 21.769], [1.805, 1.19, 19.297], [4.528, 10.083, 23.788], [9.82, 1.038, 16.056], [9.774, 10.091, 23.781], [8.624, 1.341, 23.352], [7.368, 1.342, 21.766], [0.12, 9.028, 17.796], [7.924, 8.747, 18.346], [10.096, 1.344, 21.968], [4.841, 1.334, 21.967], [5.241, 8.358, 17.625], [8.965, 5.476, 18.343], [4.846, 4.837, 21.976], [3.377, 8.333, 23.364], [6.081, 3.097, 20.213], [6.298, 8.339, 19.261], [8.624, 4.841, 23.355], [1.141, 1.194, 15.083], [5.958, 10.087, 22.256], [0.707, 2.92, 20.147], [6.644, 3.631, 17.89], [8.063, 9.882, 15.763], [2.121, 1.346, 21.778], [4.845, 8.335, 21.973], [2.028, 1.242, 17.187], [7.334, 6.592, 23.734], [10.229, 1.2, 18.584], [0.715, 6.592, 22.263], [5.963, 6.587, 22.261], [3.38, 4.834, 23.368], [0.154, 4.811, 19.41], [7.7, 0.969, 18.845], [3.59, 2.161, 19.115], [5.663, 7.422, 13.589], [10.21, 1.242, 11.931], [0.716, 7.972, 15.681], [2.799, 9.878, 19.031], [5.082, 9.752, 15.184], [6.922, 8.084, 11.883], [2.398, 2.791, 15.229], [9.961, 7.034, 11.304], [8.833, 3.647, 19.916], [5.562, 1.01, 14.046], [1.916, 9.886, 15.323], [8.475, 3.81, 13.788], [9.333, 6.978, 16.096], [3.596, 9.672, 16.877], [1.729, 5.921, 15.41], [6.514, 8.224, 15.733], [9.827, 0.074, 13.726], [6.316, 4.847, 14.034], [2.575, 3.549, 11.989], [10.499, 2.7, 13.905], [1.417, 4.368, 13.915]]}, "structure_after_r2SCAN": {"cell_angstrom": [10.5, 10.5, 29.0], "elements": "Si O O Si O O O O O O O O O O Si O O O O Si O Si O Si O O O Si O O Si O Si Si O O O O O Si O O Si Si Si Si Si O O O O O O Si Si O O O Si Si Si Si O O O O O O Si Si O O O O Hf O O Hf Hf O O Hf O O O O O Hf Hf O O Hf Hf O O Hf O O O O O Hf O O O Hf Hf Hf O O Hf O O O Hf O O O O O O O O Hf O Hf Hf Hf Hf O O O O O O O O Hf Hf Hf Hf O O O Y Y O O Y O O O Y O Y O Y O Y O O O O Y", "tags": "10011111001101001000000010101101100110010001010000011001001111001111100122122122222111111222112121112121222112121222112211221121211122121222111111111111111111111111", "positions_angstrom": [[5.683, 5.454, 9.802], [6.033, 1.217, 6.246], [3.886, 8.082, 8.562], [3.204, 5.048, 11.546], [1.897, 1.206, 12.561], [8.309, 4.561, 15.737], [10.088, 0.586, 9.772], [6.715, 4.31, 10.312], [4.447, 2.524, 7.973], [1.002, 2.716, 5.209], [3.833, 5.541, 12.952], [6.77, 1.734, 10.142], [8.086, 0.843, 7.932], [1.407, 7.701, 9.639], [3.244, 1.565, 8.502], [6.092, 9.52, 7.778], [6.939, 6.278, 16.921], [9.304, 9.105, 7.981], [6.905, 5.936, 5.974], [1.547, 9.244, 5.813], [5.449, 5.414, 8.225], [9.769, 4.477, 8.442], [0.288, 3.91, 7.342], [2.596, 6.413, 5.936], [6.706, 10.425, 12.294], [10.462, 9.365, 5.534], [7.856, 9.825, 10.107], [6.982, 0.121, 6.948], [4.629, 6.104, 15.399], [4.183, 5.036, 10.324], [2.14, 1.703, 5.824], [8.589, 2.896, 11.616], [5.118, 6.051, 13.833], [4.805, 9.402, 8.749], [7.857, 9.764, 5.88], [8.841, 3.319, 9.097], [9.98, 5.424, 13.234], [8.753, 5.523, 7.752], [1.642, 5.239, 5.338], [3.059, 1.964, 11.703], [5.622, 3.816, 6.073], [9.032, 7.354, 5.917], [8.516, 5.862, 6.188], [6.608, 0.242, 10.724], [4.952, 2.414, 6.422], [9.801, 7.028, 12.895], [9.152, 8.893, 6.345], [4.192, 6.049, 5.916], [2.104, 0.169, 5.272], [2.278, 7.878, 5.231], [9.487, 4.816, 5.326], [2.841, 1.813, 10.065], [0.493, 7.859, 13.506], [5.515, 5.344, 6.589], [2.284, 7.912, 8.313], [5.327, 9.796, 10.251], [2.138, 6.531, 7.491], [2.01, 1.713, 7.46], [8.943, 10.365, 8.957], [0.673, 6.494, 10.429], [8.533, 5.911, 16.635], [7.728, 3.068, 10.262], [3.814, 0.082, 8.34], [1.738, 9.137, 7.416], [0.168, 5.234, 9.555], [8.315, 7.51, 13.235], [6.133, 6.848, 10.383], [4.511, 1.698, 12.248], [8.819, 0.642, 14.567], [0.465, 4.179, 5.751], [3.65, 2.209, 5.474], [1.82, 5.888, 11.444], [7.383, 10.201, 23.504], [2.135, 3.19, 23.521], [9.038, 10.4, 17.376], [2.135, 10.194, 23.509], [4.578, 6.687, 23.57], [1.313, 8.601, 19.13], [6.007, 3.19, 22.03], [9.822, 3.194, 23.567], [7.382, 3.197, 23.497], [0.762, 10.195, 22.038], [9.824, 6.697, 23.561], [1.546, 4.848, 17.832], [2.321, 7.772, 17.42], [4.987, 1.042, 17.192], [6.27, 6.548, 19.801], [5.664, 1.527, 18.994], [6.045, 4.49, 16.045], [2.135, 6.697, 23.52], [4.578, 3.185, 23.565], [0.764, 3.196, 22.046], [7.168, 4.755, 19.258], [0.722, 6.729, 19.852], [10.148, 4.945, 21.752], [3.688, 2.604, 16.771], [2.171, 8.442, 21.558], [0.557, 10.278, 20.006], [5.768, 10.204, 19.857], [5.148, 2.836, 15.323], [7.419, 8.444, 21.553], [2.915, 5.948, 16.856], [10.146, 8.446, 21.746], [4.258, 4.473, 17.247], [2.174, 4.947, 21.565], [8.677, 8.445, 23.135], [3.427, 1.437, 23.143], [9.196, 1.818, 19.838], [7.758, 1.814, 14.252], [7.421, 4.952, 21.548], [1.849, 1.279, 19.067], [4.578, 10.187, 23.568], [9.913, 1.041, 15.754], [9.824, 10.195, 23.56], [8.674, 1.445, 23.132], [7.418, 1.446, 21.546], [0.038, 9.105, 17.638], [7.743, 8.891, 17.882], [10.146, 1.448, 21.748], [4.891, 1.438, 21.746], [5.117, 8.311, 17.506], [9.065, 5.56, 18.153], [4.896, 4.941, 21.755], [3.427, 8.437, 23.143], [6.087, 3.23, 20.007], [6.28, 8.419, 19.048], [8.674, 4.945, 23.135], [1.255, 1.28, 14.829], [6.009, 10.191, 22.035], [0.737, 2.983, 19.927], [6.685, 3.596, 17.704], [8.077, 9.991, 15.471], [2.171, 1.45, 21.558], [4.895, 8.439, 21.752], [2.107, 1.304, 16.975], [7.384, 6.696, 23.514], [10.275, 1.317, 18.281], [0.765, 6.696, 22.043], [6.013, 6.691, 22.04], [3.43, 4.938, 23.148], [0.207, 4.889, 19.231], [7.774, 1.038, 18.644], [3.634, 2.249, 18.911], [5.636, 7.51, 13.465], [10.326, 1.417, 11.74], [0.72, 8.063, 15.575], [2.783, 9.964, 18.869], [5.129, 9.794, 15.098], [6.92, 8.155, 11.829], [2.425, 2.917, 15.069], [9.918, 7.094, 11.23], [8.865, 3.707, 19.709], [5.638, 1.053, 14.002], [1.937, 9.942, 15.164], [8.475, 3.897, 13.646], [9.257, 7.116, 15.919], [3.596, 9.762, 16.728], [1.774, 6.039, 15.318], [6.578, 8.301, 15.704], [9.749, 0.166, 13.355], [6.326, 4.943, 13.897], [2.603, 3.573, 11.924], [10.534, 2.798, 13.728], [1.418, 4.507, 13.822]]}, "run_times": ["melt and quench of 2 cells with the learned potential PET-MAD, 64 runs (164 atoms): 2,638 to 8,267 s each on 4 vCPUs (AMD EPYC, Intel Xeon).", "r²SCAN relaxation, 128 runs (164 atoms): 107 to 719 s each on 16 vCPUs (AMD EPYC, Intel Xeon).", "HSE06 single point, 4 runs (164 atoms): 399 to 619 s each on 16 vCPUs (AMD EPYC, Intel Xeon)."]}